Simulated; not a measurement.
{"formula": "Tl3SmAc2Se6", "space_group": "C2/m", "property": "refractive index and optical absorption", "method": {"name": "r²SCAN+rVV10 by independent particles, moved to HSE06's gap, without excitons, local fields, phonons or spin–orbit coupling", "program": "our DFT code", "known_error": "We have no test with 4f electrons held in the core, and in our tests on 54 other crystals with direct gaps over 1.2 eV, it missed the refractive index measured below the gap by 3% on average."}, "notes": ["If p, d or f levels of Tl form a band edge, spin–orbit coupling mixes them, which can shrink the spread between polarisations. The 4f electrons of Sm are held in the core, so every transition from or to them is missing, and the real crystal can absorb light below these onsets.", "The onsets share the error of HSE06's gap. In our tests on six semiconductors with 4f electrons in the core, HSE06's gap was narrower than the measured one, mostly an edge of absorption, by 0.35 eV on average and by up to 0.6.", "Coordinates of k are in the reciprocal axes of the conventional cell.", "The remaining notes are on the crystal's structure and ground state.", "Sm is calculated as trivalent, with its 4f electrons held in the core, so their moment and levels are left out. Its PAW file is pslibrary's, regenerated with an added f projector that was set by agreement with VASP.", "Sm's empty 4f level may really lie below the conduction band, and narrow the gap.", "The gap in r²SCAN+rVV10 is typically 20 to 30% too narrow, by our tests.", "The ground state's values with spin–orbit coupling are our DFT code's without it, plus the changes that VASP finds in r²SCAN, since our DFT code can't add it with our PAW files that hold 4f electrons in the core."], "caution": "Some of these results are doubtful; see the notes after them.", "structure": {"cell": {"a": 7.686, "b": 13.294, "c": 8.024, "beta": 108.57}, "sites": [["Tl", "2a", 0, 0, 0], ["Tl", "4g", 0, 0.3322, 0], ["Sm", "2d", 0, 0.5, 0.5], ["Ac", "4h", 0, 0.1665, 0.5], ["Se", "4i", 0.2554, 0, 0.7203], ["Se", "8j", 0.2311, 0.3411, 0.7163]], "relaxed_in": "r²SCAN+rVV10", "starting_structure": "a calculated one from the Alexandria database"}, "values": {"refractive_index_at_long_wavelengths": 2.65, "electronic_permittivity": 7.01, "refractive_index_at_589_nm": 2.9, "refractive_index_at_589_nm_by_polarisation": {"along a": 2.89, "along b": 2.89, "perpendicular to the ab plane": 2.91}, "birefringence_at_long_wavelengths": 0.016, "birefringence_at_589_nm": 0.028, "abbe_number": null, "onset_of_direct_absorption_at_1_per_μm_eV": 2.83, "onset_above_band_gap_eV": 0.68, "onset_of_direct_absorption_at_10_per_μm_eV": 3.5, "direct_absorption_at_589_nm_per_μm": 0, "efficiency_of_an_ideal_solar_cell_0.5_μm_thick_by_direct_absorption_percent": 7.3}, "ground_state": {"method": "r²SCAN+rVV10", "program": "our DFT code", "energy_above_hull_meV_per_atom": 26, "magnetic_order_without_4f_moments": "none"}, "notes_on_the_results": {"notes": ["Every transition is moved up by 0.22 eV, which makes the least direct gap 2.35 eV, as in HSE06. The band gap in HSE06 is 2.15 eV, and without phonons nothing is absorbed between the two.", "The transition across r²SCAN+rVV10's least direct gap, at the zone-boundary point k = (0, 0, 0.5), is allowed: its Kane energy 2|p|²/m is 1.33 eV, as a mean over polarisations.", "Direct absorption that is under 1 per μm, but can still matter in a thick piece, begins at the least direct gap of 2.35 eV.", "Some polarisation reaches 1 per μm at 2.53 eV, and at 2.94 eV all of them do, a spread of 0.41 eV. The first polarisation lies nearly perpendicular to the ab plane and the last at 4° from a, 90° apart.", "Up to 9 eV, the mean ε₂, smoothed by 0.1 eV, has a peak of 15 at 4.9 eV.", "The mean index rises by 0.2323 from 656 to 486 nm, for an Abbe number of 8.2, which doesn't count, since the crystal absorbs at or near those wavelengths.", "Sunlight (AM1.5G) offers 11.5 mA/cm² above the band gap of 2.15 eV, of which a film 500 nm thick on a mirror, with no reflection at its front, absorbs 4.3 by direct transitions. With only the radiative loss of a perfect absorber with that gap, a film's efficiency would be 7.3%.", "Spin–orbit coupling, which is left out, narrows the least direct gap by an estimated 0.14 eV, and may move the onsets by as much."]}, "run_times": {"this_property": ["Our DFT code, HSE06 single point with band energies (12 atoms, 3×3×3 k-mesh, bands at 8 k-points): 6.0 min on 32 vCPUs (Intel Xeon).", "Our DFT code, r²SCAN+rVV10 single point with independent-particle optics, 2 runs (12 atoms, 45 k-points): 80 s (1 k-point for the optics, 53 empty bands) and 17 min (97 empty bands, k·p interpolation between the k-points) on 4 vCPUs (Intel Xeon).", "Together these used 4.4 vCPU-hours."]}}